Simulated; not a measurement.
{"formula": "Zr3PdPt2InAl2", "space_group": "Amm2", "property": "plasma frequency and Fermi velocity", "method": {"name": "r²SCAN", "program": "The DFT code and BoltzTraP2 26.3.1", "known_error": "In our tests on 28 metals, its plasma frequencies missed the measured ones by 13% in the median and were mostly too high, most of all in the magnets Fe and FeSn, at 1.7 and 2.6 times the measured."}, "notes": ["BoltzTraP2 interpolated the bands from 539 irreducible k-points. The sums over the Fermi surface are at 300 K, without spin–orbit coupling. The plasma frequency is Drude's, unscreened. All electrons are taken to have one mean free path λ, which isn't calculated. Correlations that make electrons heavier are left out."], "caution": "Some of these results are doubtful; see the notes after them.", "values": {"plasma_frequency_eV": 2.97, "rms_fermi_velocity_1e5_m_per_s": 4.99, "resistivity_times_mean_free_path_1e-16_ohm_m2": 28.3, "lowest_plasma_frequency_eV": 0.88, "highest_plasma_frequency_eV": 4.98, "resistivity_times_mean_free_path_along_best_axis_1e-16_ohm_m2": 10.1, "resistivity_times_mean_free_path_along_worst_axis_1e-16_ohm_m2": 295}, "structure": {"cell": {"a": 3.624, "b": 12.451, "c": 7.305}, "sites": [["Zr", "2a", 0, 0, 0], ["Zr", "4d", 0, 0.2051, 0.3993], ["Pd", "2a", 0, 0, 0.6172], ["Pt", "4e", 0.5, 0.1713, 0.0903], ["In", "2b", 0.5, 0, 0.341], ["Al", "4e", 0.5, 0.1292, 0.7293]], "relaxed_in": "r²SCAN", "starting_structure": "a calculated one from the Open Quantum Materials Database"}, "ground_state": {"method": "r²SCAN", "program": "dft", "energy_above_hull_meV_per_atom": 10, "magnetic_order": "none"}, "notes_on_the_results": {"notes": ["The plasma frequency is 4.98 eV along a, 0.91 along c and 0.88 along b, with a root mean square of 2.97. On their own k-mesh, these sums have 0.25 states per eV and atom at the Fermi level.", "The resistivity times λ is 10.1 × 10⁻¹⁶ Ω m² along a, 284 along c and 295 along b, with a harmonic mean of 28.3.", "Its free electrons move almost only along one direction. Such a metal often opens a gap by a Peierls distortion, which needs a larger cell or less symmetry than the relaxation allows."]}, "run_times": {"this_property": ["r²SCAN single point with band energies (9 atoms, 256 k-points, bands at 92 k-points): 33 s on 4 vCPUs (AMD EPYC).", "r²SCAN single point with band energies, 4 runs (9 atoms, 256 k-points): from 13 s (bands at 210 k-points) to 24 s (bands at 320 k-points) on 16 vCPUs (AMD EPYC), summing to 75 s.", "BoltzTraP2, band interpolation and Boltzmann transport, 3 runs (9 atoms, 5 bands): from 4 s (92 irreducible k-points) to 6 s (539 irreducible k-points) on 4 vCPUs (AMD EPYC), summing to 14 s.", "Together these used 23 vCPU-minutes."]}}